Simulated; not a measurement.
{"material": "amorphous Si₀.₉Ho₀.₁O₁.₉₅ on Si", "family": "amorphous insulators on silicon, germanium and other cubic channels", "design": {"channel": "Si", "host": "Si", "guest": "Ho", "share": 0.1, "nitrogen": 0}, "what": "one periodic stack of amorphous Si₀.₉Ho₀.₁O₁.₉₅ and Si(001), with two interfaces", "formula": "Ho4O98Si126", "method": "A stack is periodic, with two abrupt interfaces on Si(001), and has no native oxide, interlayer, hydrogen or fixed charge. The insulator has just enough extra anions to take the electrons of the faces' cut bonds. The insulator was melted and quenched between the faces by the learned potential PET-MAD, with every mass set to 25 u, under restraints that keep the channel whole, its back bonds free of anions, the anions apart and the film unpolarised. Then r²SCAN relaxed it for up to about eight steps at one k-point, with the channel's inner planes held, and lined up the two sides by the potentials at their atoms. The insulator's edges are medians over 6 cells of the glass alone, which PET-MAD quenched and r²SCAN relaxed. They are from PBE0 with 1/ε∞ of exact exchange, in one snapshot of PET-MAD's zero-point and 300 K vibrations. The channel's edges are HSE06's at r²SCAN's lattice, with the valence edge raised as spin–orbit coupling raises r²SCAN's. The code is our DFT code, but for the channel's lattice and spin–orbit shift and the glass's ε∞, which are VASP's.", "check_against_measurements": {"summary": "This method failed its check, against internal photoemission from one group on 12 channels and photoemission from seven groups on silicon. Between channels, a change in the insulator's conduction edge over the channel's valence edge was 0.68 eV off (root mean square), where 0.5 was allowed and predicting no change gives 0.70. A change of insulator was 0.69 eV off for electrons, against 0.64, and 0.87 for holes, against 0.92. Without silica, both were about twice as far off as predicting no change. Against internal photoemission, the conduction edges of insulators other than silica lay 0.5 eV too low on silicon, on average, and 0.5 eV too high on germanium. Barriers for holes were 0.7 eV too high on average, and Al₂O₃'s and HfO₂'s on silicon 0.9 to 2.3 eV too high. Nine of the alloy channels weren't compared, SiGe among them. The channel's gap, which the barrier for electrons subtracts, is unchecked, as are the density, the permittivity and the bonds.", "properties": {}}, "known_limit": "Where our DFT code holds a lanthanide's 4f shell in the core, it uses pslibrary's PAW files with an added f projector. That projector was set by agreement with VASP, so a repeat in VASP isn't wholly independent.", "caveats": ["The potential feels no long-range field, and it sets where the ions near the interface end up, and so the interface's dipole. Melting eight pairs again in r²SCAN moved their mean barriers by up to 0.7 eV, and the standard errors leave that out.", "A stack has a gap if r²SCAN gives it over 0.3 eV at its one k-point. The others are averaged in, and the mean is unsound if they are the majority.", "The learned potential treated Ho as Y. DFT has Ho with its 4f shell in the core, so the edges leave out any 4f levels.", "By our own rule, a cell is partly crystallised if its cations' strongest Bragg peak is over half a perfect crystal's. Glassy ones have 0.15 to 0.4 of it, and some lie between.", "The hybrid's gaps of these glasses can miss those of real films by about 2 eV either way. Silica's is 9.9 eV against a measured 8.9 (Afanas'ev and Stesmans, 2000)."], "against_photoemission": "This very pair wasn't compared. In the check's SiO₂ on Si, the insulator's conduction edge over the channel's valence edge is 0.11 eV below the median of 3 series of measurements (whose values span 0.2 eV), and the barrier for holes is 1.13 eV above the median of 5 series of measurements (whose values span 0.5 eV). This design may miss by another amount.", "this_stack": {"electron_barrier_ev": 2.873, "hole_barrier_ev": 4.714, "r2scan_gap_at_one_k_point_ev": 1.211}, "mean_of_all_stacks": {"electron_barrier_ev": 2.979, "hole_barrier_ev": 4.605, "percent_with_a_gap": 50.0}, "partly_crystallised": false, "strongest_bragg_peak_of_the_cations": 0.219, "mean_atom_of_the_channel_faces": {"bonds_to_insulator_anions": 2.0, "bonds_to_insulator_cations": 0.0, "bonds_along_the_face": 0.0, "share_with_under_four_bonds": 0.0}, "largest_force_left_ev_angstrom": 0.084, "quench_ps": 13.8, "structure_from_learned_potential": {"lattice_angstrom": [[10.88, 0.0, 0.0], [0.0, 10.88, 0.0], [0.0, 0.0, 32.128]], "sites_fractional": [["Si", 0.9975, 0.9618, 0.4231], ["Si", 0.2747, 0.2818, 0.4272], ["Si", 0.9663, 0.4627, 0.4196], ["Si", 0.2856, 0.7621, 0.422], ["Si", 0.4815, 0.9779, 0.4257], ["Si", 0.7753, 0.2438, 0.4257], ["Si", 0.4929, 0.4799, 0.4195], ["Si", 0.7808, 0.7633, 0.4254], ["Si", 0.1257, 0.3701, 0.3818], ["Si", 0.3704, 0.1225, 0.3855], ["Si", 0.134, 0.8601, 0.3801], ["Si", 0.3846, 0.6209, 0.3786], ["Si", 0.631, 0.3578, 0.3823], ["Si", 0.887, 0.1117, 0.3827], ["Si", 0.6312, 0.8738, 0.3847], ["Si", 0.8712, 0.6178, 0.3801], ["Si", 0.0021, 0.2451, 0.3392], ["Si", 0.2485, 0.0007, 0.3399], ["Si", 0.9996, 0.7435, 0.3385], ["Si", 0.2476, 0.5007, 0.3389], ["Si", 0.4971, 0.2432, 0.34], ["Si", 0.7505, 0.9992, 0.34], ["Si", 0.5067, 0.7526, 0.339], ["Si", 0.7443, 0.4943, 0.3388], ["Si", 0.125, 0.125, 0.2963], ["Si", 0.375, 0.375, 0.2963], ["Si", 0.125, 0.625, 0.2963], ["Si", 0.375, 0.875, 0.2963], ["Si", 0.625, 0.125, 0.2963], ["Si", 0.875, 0.375, 0.2963], ["Si", 0.625, 0.625, 0.2963], ["Si", 0.875, 0.875, 0.2963], ["Si", 0.0, 0.0, 0.254], ["Si", 0.25, 0.25, 0.254], ["Si", 0.0, 0.5, 0.254], ["Si", 0.25, 0.75, 0.254], ["Si", 0.5, 0.0, 0.254], ["Si", 0.75, 0.25, 0.254], ["Si", 0.5, 0.5, 0.254], ["Si", 0.75, 0.75, 0.254], ["Si", 0.125, 0.375, 0.2116], ["Si", 0.375, 0.125, 0.2116], ["Si", 0.125, 0.875, 0.2116], ["Si", 0.375, 0.625, 0.2116], ["Si", 0.625, 0.375, 0.2116], ["Si", 0.875, 0.125, 0.2116], ["Si", 0.625, 0.875, 0.2116], ["Si", 0.875, 0.625, 0.2116], ["Si", 0.0, 0.25, 0.1693], ["Si", 0.25, 0.0, 0.1693], ["Si", 0.0, 0.75, 0.1693], ["Si", 0.25, 0.5, 0.1693], ["Si", 0.5, 0.25, 0.1693], ["Si", 0.75, 0.0, 0.1693], ["Si", 0.5, 0.75, 0.1693], ["Si", 0.75, 0.5, 0.1693], ["Si", 0.125, 0.125, 0.127], ["Si", 0.375, 0.375, 0.127], ["Si", 0.125, 0.625, 0.127], ["Si", 0.375, 0.875, 0.127], ["Si", 0.625, 0.125, 0.127], ["Si", 0.875, 0.375, 0.127], ["Si", 0.625, 0.625, 0.127], ["Si", 0.875, 0.875, 0.127], ["Si", 0.9995, 0.0077, 0.0858], ["Si", 0.2396, 0.256, 0.0842], ["Si", 0.0013, 0.5001, 0.0845], ["Si", 0.253, 0.7551, 0.0818], ["Si", 0.5004, 0.9968, 0.0843], ["Si", 0.7407, 0.2567, 0.0863], ["Si", 0.4949, 0.5053, 0.0824], ["Si", 0.7491, 0.7484, 0.0858], ["Si", 0.1088, 0.3742, 0.0373], ["Si", 0.3739, 0.1312, 0.0469], ["Si", 0.1259, 0.8892, 0.0428], ["Si", 0.3826, 0.6385, 0.0351], ["Si", 0.6153, 0.3702, 0.0408], ["Si", 0.8734, 0.1413, 0.0469], ["Si", 0.6185, 0.8593, 0.0416], ["Si", 0.8809, 0.6304, 0.044], ["Si", 0.9428, 0.2785, 0.9932], ["Si", 0.2662, 0.0048, 0.0028], ["Si", 0.973, 0.7922, 0.0044], ["Si", 0.2541, 0.4959, 0.0019], ["Si", 0.4525, 0.2755, 0.9994], ["Si", 0.7614, 0.9918, 0.015], ["Si", 0.5612, 0.706, 0.987], ["Si", 0.755, 0.4957, 0.0075], ["Si", 0.6404, 0.0965, 0.499], ["O", 0.229, 0.2683, 0.4758], ["O", 0.003, 0.7507, 0.8783], ["O", 0.7789, 0.5419, 0.6613], ["O", 0.5603, 0.8967, 0.7807], ["O", 0.377, 0.2853, 0.8516], ["O", 0.9249, 0.3573, 0.6851], ["O", 0.559, 0.7447, 0.9345], ["Si", 0.9171, 0.4865, 0.6591], ["O", 0.5545, 0.1101, 0.742], ["Si", 0.8828, 0.4969, 0.7912], ["O", 0.9919, 0.9869, 0.9136], ["O", 0.4766, 0.8948, 0.5397], ["O", 0.4209, 0.2271, 0.9515], ["O", 0.0119, 0.9073, 0.534], ["Si", 0.284, 0.1944, 0.933], ["O", 0.3142, 0.3353, 0.6344], ["O", 0.9863, 0.9255, 0.7055], ["O", 0.5906, 0.2005, 0.5301], ["O", 0.9824, 0.5511, 0.757], ["O", 0.1954, 0.8465, 0.9084], ["O", 0.2607, 0.6674, 0.7946], ["Si", 0.4636, 0.3444, 0.6422], ["Si", 0.9706, 0.9201, 0.5856], ["O", 0.1934, 0.3138, 0.9241], ["Si", 0.8509, 0.9753, 0.6981], ["O", 0.3858, 0.3801, 0.4311], ["O", 0.3143, 0.716, 0.539], ["O", 0.0162, 0.5163, 0.904], ["O", 0.2752, 0.2831, 0.5565], ["Si", 0.049, 0.8493, 0.9157], ["O", 0.2463, 0.9478, 0.5237], ["Si", 0.1118, 1.0, 0.5121], ["O", 0.5482, 0.0128, 0.9158], ["O", 0.6099, 0.5546, 0.7143], ["O", 0.1153, 0.7455, 0.7263], ["O", 0.0897, 0.2431, 0.606], ["O", 0.6931, 0.9808, 0.5278], ["O", 0.9226, 0.4556, 0.609], ["O", 0.3228, 0.872, 0.6007], ["Si", 0.615, 0.88, 0.5577], ["O", 0.7163, 0.2668, 0.7099], ["O", 0.5675, 0.9102, 0.6941], ["O", 0.7514, 0.8837, 0.9241], ["O", 0.312, 0.101, 0.8929], ["O", 0.8919, 0.2684, 0.5575], ["O", 0.0843, 0.1308, 0.5338], ["O", 0.0143, 0.7685, 0.9565], ["O", 0.021, 0.5257, 0.4613], ["O", 0.7592, 0.9754, 0.7386], ["Si", 0.6082, 0.9708, 0.7391], ["Si", 0.0094, 0.2548, 0.823], ["O", 0.6634, 0.5939, 0.9824], ["O", 0.6136, 0.911, 0.6075], ["O", 0.9623, 0.2059, 0.9491], ["Si", 0.1482, 0.0423, 0.7939], ["O", 0.073, 0.3902, 0.5262], ["O", 0.1322, 0.3219, 0.8391], ["Ho", 0.3919, 0.9003, 0.9186], ["O", 0.5008, 0.4309, 0.5348], ["O", 0.0852, 0.6356, 0.5261], ["Si", 0.596, 0.4962, 0.7596], ["Si", 0.8247, 0.2497, 0.6768], ["O", 0.7443, 0.7063, 0.4696], ["O", 0.2685, 0.0971, 0.6178], ["O", 0.2237, 0.9159, 0.6762], ["Si", 0.2292, 0.6349, 0.5088], ["Si", 0.2181, 0.3561, 0.5169], ["O", 0.7017, 0.4008, 0.5667], ["O", 0.9618, 0.1897, 0.8653], ["O", 0.2279, 0.6983, 0.4634], ["O", 0.2733, 0.4933, 0.5073], ["Si", 0.6432, 0.8541, 0.6536], ["Si", 0.5766, 0.2477, 0.7248], ["O", 0.2157, 0.101, 0.9656], ["Si", 0.8244, 0.3553, 0.591], ["O", 0.5589, 0.3508, 0.7606], ["O", 0.0953, 0.9144, 0.6115], ["Ho", 0.2005, 0.7807, 0.8408], ["O", 0.2953, 0.4253, 0.7934], ["O", 0.7793, 0.1111, 0.9041], ["Si", 0.1269, 0.8889, 0.7141], ["Si", 0.0891, 0.599, 0.7235], ["O", 0.6961, 0.0654, 0.9769], ["Si", 0.2403, 0.2398, 0.6043], ["O", 0.8934, 0.8624, 0.4416], ["O", 0.876, 0.8116, 0.5868], ["O", 0.1049, 0.9397, 0.8257], ["O", 0.7756, 0.2723, 0.6297], ["O", 0.3658, 0.3972, 0.9977], ["O", 0.7344, 0.5114, 0.7809], ["Si", 0.5686, 0.3232, 0.5581], ["Si", 0.0026, 0.5141, 0.5114], ["O", 0.5344, 0.478, 0.6428], ["Si", 0.9244, 0.6205, 0.8805], ["O", 0.2763, 0.1061, 0.8096], ["O", 0.2278, 0.5393, 0.7287], ["O", 0.0272, 0.5702, 0.6777], ["O", 0.1801, 0.977, 0.75], ["Si", 0.3381, 0.859, 0.5509], ["O", 0.8648, 0.5495, 0.5243], ["O", 0.7398, 0.1644, 0.468], ["O", 0.4701, 0.5678, 0.7737], ["O", 0.5553, 0.5467, 0.4576], ["O", 0.0796, 0.0079, 0.4633], ["O", 0.9077, 0.576, 0.8334], ["Si", 0.9991, 0.1773, 0.5724], ["Ho", 0.6432, 0.5603, 0.5156], ["Si", 0.5206, 0.9075, 0.8297], ["O", 0.3819, 0.8694, 0.438], ["O", 0.2023, 0.535, 0.9555], ["O", 0.9151, 0.3536, 0.8023], ["O", 0.4868, 0.2738, 0.6857], ["O", 0.8479, 0.3956, 0.9835], ["O", 0.8692, 0.3579, 0.4377], ["Si", 0.2294, 0.9549, 0.628], ["O", 0.6242, 0.8258, 0.8575], ["Si", 0.3724, 0.1359, 0.846], ["O", 0.8751, 0.1128, 0.6811], ["Si", 0.158, 0.4619, 0.914], ["O", 0.3583, 0.9033, 0.9836], ["Si", 0.2671, 0.381, 0.8391], ["Si", 0.9271, 0.1223, 0.9081], ["Si", 0.6335, 0.5696, 0.6659], ["O", 0.0458, 0.1516, 0.7888], ["O", 0.5355, 0.0423, 0.4679], ["O", 0.612, 0.7088, 0.6504], ["Si", 0.6869, 0.0209, 0.9288], ["Si", 0.6818, 0.7722, 0.9012], ["O", 0.3927, 0.851, 0.8479], ["O", 0.2481, 0.4925, 0.8741], ["O", 0.8682, 0.8973, 0.9993], ["O", 0.7855, 0.8878, 0.6639], ["Ho", 0.8675, 0.7585, 0.5223], ["O", 0.5196, 0.272, 0.6023], ["O", 0.7843, 0.6595, 0.8975], ["O", 0.4979, 0.0583, 0.837], ["O", 0.6663, 0.744, 0.5468], ["Si", 0.3183, 0.5553, 0.7705], ["O", 0.9242, 0.0602, 0.5906]]}, "structure_after_r2scan": {"lattice_angstrom": [[10.88, 0.0, 0.0], [0.0, 10.88, 0.0], [0.0, 0.0, 32.128]], "sites_fractional": [["Si", 0.9974, 0.9653, 0.4217], ["Si", 0.2751, 0.2892, 0.4267], ["Si", 0.9655, 0.4675, 0.4184], ["Si", 0.2859, 0.7678, 0.4214], ["Si", 0.4808, 0.9832, 0.4248], ["Si", 0.776, 0.2482, 0.4245], ["Si", 0.4961, 0.4815, 0.4186], ["Si", 0.7801, 0.7691, 0.4243], ["Si", 0.126, 0.3749, 0.3815], ["Si", 0.3683, 0.1267, 0.3855], ["Si", 0.1342, 0.8628, 0.3794], ["Si", 0.3851, 0.6236, 0.3792], ["Si", 0.6313, 0.3587, 0.3815], ["Si", 0.887, 0.1147, 0.3822], ["Si", 0.6309, 0.8786, 0.3843], ["Si", 0.8696, 0.6217, 0.3796], ["Si", 0.0034, 0.2474, 0.3389], ["Si", 0.2496, 0.0024, 0.3394], ["Si", 0.0001, 0.7446, 0.338], ["Si", 0.2496, 0.5032, 0.3387], ["Si", 0.4969, 0.2441, 0.3396], ["Si", 0.7515, 0.001, 0.3394], ["Si", 0.5069, 0.7541, 0.3389], ["Si", 0.7449, 0.4952, 0.3383], ["Si", 0.125, 0.125, 0.2963], ["Si", 0.375, 0.375, 0.2963], ["Si", 0.125, 0.625, 0.2963], ["Si", 0.375, 0.875, 0.2963], ["Si", 0.625, 0.125, 0.2963], ["Si", 0.875, 0.375, 0.2963], ["Si", 0.625, 0.625, 0.2963], ["Si", 0.875, 0.875, 0.2963], ["Si", 0.0, 0.0, 0.254], ["Si", 0.25, 0.25, 0.254], ["Si", 0.0, 0.5, 0.254], ["Si", 0.25, 0.75, 0.254], ["Si", 0.5, 0.0, 0.254], ["Si", 0.75, 0.25, 0.254], ["Si", 0.5, 0.5, 0.254], ["Si", 0.75, 0.75, 0.254], ["Si", 0.125, 0.375, 0.2116], ["Si", 0.375, 0.125, 0.2116], ["Si", 0.125, 0.875, 0.2116], ["Si", 0.375, 0.625, 0.2116], ["Si", 0.625, 0.375, 0.2116], ["Si", 0.875, 0.125, 0.2116], ["Si", 0.625, 0.875, 0.2116], ["Si", 0.875, 0.625, 0.2116], ["Si", 0.0, 0.25, 0.1693], ["Si", 0.25, 0.0, 0.1693], ["Si", 0.0, 0.75, 0.1693], ["Si", 0.25, 0.5, 0.1693], ["Si", 0.5, 0.25, 0.1693], ["Si", 0.75, 0.0, 0.1693], ["Si", 0.5, 0.75, 0.1693], ["Si", 0.75, 0.5, 0.1693], ["Si", 0.125, 0.125, 0.127], ["Si", 0.375, 0.375, 0.127], ["Si", 0.125, 0.625, 0.127], ["Si", 0.375, 0.875, 0.127], ["Si", 0.625, 0.125, 0.127], ["Si", 0.875, 0.375, 0.127], ["Si", 0.625, 0.625, 0.127], ["Si", 0.875, 0.875, 0.127], ["Si", 0.9996, 0.0072, 0.0859], ["Si", 0.2396, 0.2555, 0.0841], ["Si", 0.0013, 0.4997, 0.0842], ["Si", 0.2538, 0.7548, 0.0819], ["Si", 0.5006, 0.9958, 0.0841], ["Si", 0.741, 0.256, 0.0863], ["Si", 0.4946, 0.5041, 0.0821], ["Si", 0.7491, 0.7482, 0.0855], ["Si", 0.1083, 0.3722, 0.0367], ["Si", 0.3728, 0.1292, 0.0468], ["Si", 0.1252, 0.8874, 0.0431], ["Si", 0.3812, 0.637, 0.0346], ["Si", 0.6138, 0.3676, 0.0408], ["Si", 0.8726, 0.1397, 0.0468], ["Si", 0.6188, 0.8592, 0.0408], ["Si", 0.88, 0.6295, 0.0436], ["Si", 0.9406, 0.2767, 0.9934], ["Si", 0.2623, 0.0045, 0.003], ["Si", 0.9725, 0.7917, 0.0046], ["Si", 0.2546, 0.4931, 0.0014], ["Si", 0.4499, 0.2731, 0.9993], ["Si", 0.7621, 0.9906, 0.0141], ["Si", 0.561, 0.7024, 0.9878], ["Si", 0.7538, 0.4935, 0.0079], ["Si", 0.6366, 0.1066, 0.4979], ["O", 0.225, 0.28, 0.4752], ["O", 0.0012, 0.7479, 0.8786], ["O", 0.7736, 0.5494, 0.659], ["O", 0.5559, 0.8997, 0.7797], ["O", 0.3698, 0.278, 0.8517], ["O", 0.9144, 0.3619, 0.6843], ["O", 0.556, 0.7423, 0.9349], ["Si", 0.9106, 0.4908, 0.6581], ["O", 0.5434, 0.1144, 0.7409], ["Si", 0.8794, 0.4971, 0.7908], ["O", 0.9916, 0.9856, 0.9127], ["O", 0.4734, 0.9006, 0.5381], ["O", 0.4164, 0.2201, 0.9518], ["O", 0.0081, 0.9177, 0.531], ["Si", 0.2787, 0.1901, 0.9338], ["O", 0.3058, 0.3489, 0.6336], ["O", 0.9766, 0.9218, 0.7066], ["O", 0.5844, 0.2105, 0.5288], ["O", 0.9783, 0.5528, 0.7567], ["O", 0.1944, 0.8451, 0.9072], ["O", 0.2523, 0.6599, 0.7954], ["Si", 0.4554, 0.3538, 0.6411], ["Si", 0.9677, 0.9301, 0.5825], ["O", 0.1896, 0.3094, 0.9229], ["Si", 0.8454, 0.9799, 0.6973], ["O", 0.3887, 0.3839, 0.4323], ["O", 0.3021, 0.7299, 0.54], ["O", 0.0144, 0.5131, 0.9031], ["O", 0.2698, 0.2951, 0.5559], ["Si", 0.0484, 0.8478, 0.9156], ["O", 0.2442, 0.9629, 0.5233], ["Si", 0.1092, 0.0109, 0.5101], ["O", 0.547, 0.0092, 0.9151], ["O", 0.6122, 0.5655, 0.7138], ["O", 0.116, 0.7457, 0.7241], ["O", 0.0819, 0.2547, 0.6041], ["O", 0.689, 0.9917, 0.527], ["O", 0.9175, 0.4596, 0.6081], ["O", 0.3232, 0.8899, 0.6002], ["Si", 0.6122, 0.8888, 0.5561], ["O", 0.7073, 0.2612, 0.7062], ["O", 0.5606, 0.9163, 0.6928], ["O", 0.7491, 0.8801, 0.9228], ["O", 0.3068, 0.0942, 0.8941], ["O", 0.8859, 0.2774, 0.5547], ["O", 0.0798, 0.1417, 0.5315], ["O", 0.0158, 0.7675, 0.9566], ["O", 0.017, 0.5329, 0.4604], ["O", 0.751, 0.9844, 0.7369], ["Si", 0.6004, 0.9762, 0.738], ["Si", 0.0044, 0.2542, 0.8222], ["O", 0.6624, 0.5907, 0.9818], ["O", 0.6079, 0.9194, 0.606], ["O", 0.9563, 0.2037, 0.949], ["Si", 0.1383, 0.0369, 0.7936], ["O", 0.0684, 0.4015, 0.5259], ["O", 0.128, 0.3253, 0.8351], ["Ho", 0.3923, 0.8947, 0.9182], ["O", 0.4977, 0.4435, 0.5335], ["O", 0.0762, 0.6477, 0.5247], ["Si", 0.5937, 0.5016, 0.758], ["Si", 0.8198, 0.2504, 0.6746], ["O", 0.7407, 0.715, 0.4688], ["O", 0.2607, 0.1115, 0.6183], ["O", 0.2122, 0.924, 0.6744], ["Si", 0.2214, 0.6477, 0.5087], ["Si", 0.2135, 0.3685, 0.5161], ["O", 0.6963, 0.4091, 0.5661], ["O", 0.9638, 0.1927, 0.8659], ["O", 0.2235, 0.7103, 0.4633], ["O", 0.2676, 0.5066, 0.5077], ["Si", 0.6367, 0.862, 0.652], ["Si", 0.5684, 0.2505, 0.7224], ["O", 0.2072, 0.1019, 0.967], ["Si", 0.8193, 0.3608, 0.5893], ["O", 0.5566, 0.3566, 0.7574], ["O", 0.0937, 0.9253, 0.6076], ["Ho", 0.1954, 0.778, 0.8408], ["O", 0.3041, 0.4217, 0.7934], ["O", 0.7782, 0.106, 0.9016], ["Si", 0.12, 0.8906, 0.7129], ["Si", 0.0855, 0.5994, 0.723], ["O", 0.6991, 0.0637, 0.9753], ["Si", 0.2324, 0.2529, 0.6033], ["O", 0.8943, 0.8664, 0.4415], ["O", 0.874, 0.8214, 0.5845], ["O", 0.0937, 0.929, 0.823], ["O", 0.7734, 0.273, 0.6272], ["O", 0.3682, 0.3975, 0.995], ["O", 0.7312, 0.5129, 0.7804], ["Si", 0.5626, 0.3339, 0.5565], ["Si", 0.9969, 0.5235, 0.5102], ["O", 0.5271, 0.4866, 0.6435], ["Si", 0.9221, 0.6182, 0.8804], ["O", 0.265, 0.0977, 0.8115], ["O", 0.2221, 0.5357, 0.7289], ["O", 0.0218, 0.5715, 0.6773], ["O", 0.1734, 0.9784, 0.7489], ["Si", 0.334, 0.8721, 0.5503], ["O", 0.859, 0.5582, 0.5232], ["O", 0.7379, 0.1735, 0.4676], ["O", 0.4663, 0.5723, 0.7717], ["O", 0.5622, 0.5476, 0.4563], ["O", 0.0806, 0.0169, 0.4611], ["O", 0.9054, 0.5748, 0.8331], ["Si", 0.9941, 0.1875, 0.5698], ["Ho", 0.6428, 0.5706, 0.5143], ["Si", 0.5148, 0.9041, 0.8289], ["O", 0.3829, 0.8739, 0.4379], ["O", 0.2014, 0.5315, 0.9548], ["O", 0.9091, 0.3527, 0.8015], ["O", 0.4773, 0.2786, 0.6838], ["O", 0.8461, 0.3938, 0.9833], ["O", 0.869, 0.3625, 0.4368], ["Si", 0.2239, 0.9677, 0.6267], ["O", 0.6174, 0.8214, 0.857], ["Si", 0.3636, 0.129, 0.847], ["O", 0.8772, 0.1162, 0.6801], ["Si", 0.1559, 0.4579, 0.9137], ["O", 0.3539, 0.9061, 0.9818], ["Si", 0.2649, 0.3778, 0.8383], ["Si", 0.9252, 0.1207, 0.9076], ["Si", 0.6288, 0.5782, 0.665], ["O", 0.0368, 0.1471, 0.789], ["O", 0.5327, 0.0509, 0.4668], ["O", 0.6063, 0.7165, 0.649], ["Si", 0.6862, 0.018, 0.9275], ["Si", 0.6777, 0.7688, 0.9009], ["O", 0.3866, 0.8464, 0.8465], ["O", 0.2463, 0.4877, 0.8737], ["O", 0.8692, 0.8973, 0.9978], ["O", 0.7787, 0.8955, 0.6625], ["Ho", 0.8651, 0.767, 0.52], ["O", 0.5116, 0.284, 0.6009], ["O", 0.7809, 0.6565, 0.8967], ["O", 0.4896, 0.0538, 0.8371], ["O", 0.6661, 0.7541, 0.5453], ["Si", 0.3148, 0.5527, 0.7702], ["O", 0.9207, 0.0699, 0.5882]]}, "definitions": "The barrier for holes is the channel's valence edge less the insulator's, and that for electrons is the insulator's conduction edge less the channel's. By our own rule, the glass's valence edge passes over one filled level for every 20 anions, which in oxides usually puts it 0.2 to 0.7 eV under the highest, and with nitrogen can put it further. Its conduction edge passes over up to as many empty levels that are spread over fewer than ten atoms.", "run_times": ["r²SCAN and HSE06 on the channel's crystal in our DFT code (8 atoms): 26 s on 16 vCPUs (Intel Xeon).", "melt, quench and vibrations of the glass with PET-MAD, 6 runs (115 atoms): 1,109 to 2,383 s each on 4 vCPUs (AMD EPYC, Intel Xeon).", "r²SCAN relaxation of the glass in our DFT code, 6 runs (115 atoms): 134 to 605 s each on 16 vCPUs (AMD EPYC, Intel Xeon).", "levels of the glass in our DFT code, once with HSE06 and twice with dielectric-dependent PBE0, 6 runs (115 atoms): 195 to 886 s each on 16 vCPUs (AMD EPYC, Intel Xeon).", "melt and quench of the insulator on the channel with PET-MAD, 10 runs (228 atoms): 553 to 1,497 s each on 16 vCPUs (AMD EPYC, Intel Xeon).", "r²SCAN relaxation of the stack in our DFT code, 10 runs (228 atoms): 93 to 312 s each on 16 vCPUs (AMD EPYC, Intel Xeon)."]}